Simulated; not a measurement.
{"series": "A molecule breaks one of a surface atom's bonds (the proton's relay: none; the surface: β-Si₃N₄(0001) with 6.0 Cl and 6.0 NH per nm²; the site: 1; the bond: to *N (a back bond); the atom's end groups: Cl₃; the atom's bonds to the solid: 1; the earlier steps: 2 × HCl)", "what_changes": "the etchant", "about": "These values are gathered from the members' own records, and the series may have further members that aren't given here. A pair of members is compared in the methods that have both. The methods disagree on it if two put it in opposite orders, each by more than any stated margin, and it's otherwise too close to tell if one is within that margin. Signs are counted likewise. A percentage is null where the mean size is within the margin. Agreement between methods doesn't show that they're right.", "quantities": [{"quantity": "the barrier from the lowest earlier minimum on the surface to the saddle, in eV", "methods_and_checks": ["Plane-wave PAW DFT on slabs in VASP 6.6.1, with no zero-point terms. A learned potential proposed the structures, r²SCAN+rVV10 converged them, and any other method is a single point on those. Where 17 saddles from the same search were set against experiments, mostly for small molecules on silicon and metals, r²SCAN+rVV10's energy from the gas was off by 0.38 eV on average (70% of their mean size), and too low in 16. Against seven measured activation energies of eliminations from silanes, halodisilanes and germanes in the gas, r²SCAN+rVV10 with zero-point terms was off by 0.18 eV on average (8%), and missed our mark on the changes between like reactions (0.28 eV off, or about 100% of their mean size). On those molecules ωB97M-V (7%) and CCSD(T) (5%) met our marks. The highest step of one atom's removal didn't predict the measured activation energies of eight whole etches of Si and SiO₂, and missed our mark. Three of those, all by halogens or their atoms, had a stage for which no path to a stable product was found, and the other five were off by 0.8 eV on average (about 80%). These checks, and any counts of repeated searches, are from calculations in our DFT code, another code. The quickest 26 of 28 steps that were searched afresh in both codes had the same sort of outcome, though in one a search found only a part of the path. Their r²SCAN+rVV10 barriers and other energies differed by a mean 0.018 eV (under 2%), and by at most 0.05 eV but for two reaction energies (0.13 and 0.28 eV), whose searches probably found different products. The other 2 weren't compared. RPBE has no dispersion term, so can put a state that dispersion binds, as it does a large adsorbed molecule, far too high. The methods' agreement is therefore also counted without it. A value “on a cluster” is a hybrid's on the slab, corrected to the named method on a cluster that is cut from it, and so isn't independent of that hybrid's."], "members": [{"member": "Cl₂", "note": "Its own record lists a doubt. Its layer is crowded, and the value includes that strain or its relief.", "r²SCAN+rVV10": 2.02, "CCSD(T) on a cluster": 2.63, "HSE06-D3(BJ)": 2.38, "rev-vdW-DF2": 1.78, "RPBE": 2.21, "ωB97M-V on a cluster": 2.81}, {"member": "HCl", "note": "Its own record lists a doubt. Its layer is crowded, and the value includes that strain or its relief.", "r²SCAN+rVV10": 1.3, "CCSD(T) on a cluster": 1.52, "HSE06-D3(BJ)": 1.38, "rev-vdW-DF2": 1.2, "RPBE": 1.7, "ωB97M-V on a cluster": 1.49}, {"member": "HF", "note": "Its own record lists a doubt. Its layer is crowded, and the value includes that strain or its relief.", "r²SCAN+rVV10": 0.78, "CCSD(T) on a cluster": 1.0, "HSE06-D3(BJ)": 0.9, "rev-vdW-DF2": 0.7, "RPBE": 0.82, "ωB97M-V on a cluster": 0.93}], "agreement": {"margin": 0.03, "all methods but CCSD(T) on a cluster and RPBE and ωB97M-V on a cluster": {"on_each_member's_sign": {"agree": 3, "disagree": 0}, "on_each_pair's_order": {"agree": 3, "disagree": 0}}, "all methods": {"on_each_member's_sign": {"agree": 3, "disagree": 0}, "on_each_pair's_order": {"agree": 3, "disagree": 0}}, "HSE06-D3(BJ) against r²SCAN+rVV10": {"on_each_member's_sign": {"agree": 3, "disagree": 0}, "on_each_pair's_order": {"agree": 3, "disagree": 0}, "mean_difference": 0.187, "mean_absolute_difference_as_percent_of_the_mean_size": 13.7, "mean_absolute_difference_in_changes_between_members_as_percent_of_their_mean_size": 22.6}, "rev-vdW-DF2 against r²SCAN+rVV10": {"on_each_member's_sign": {"agree": 3, "disagree": 0}, "on_each_pair's_order": {"agree": 3, "disagree": 0}, "mean_difference": -0.14, "mean_absolute_difference_as_percent_of_the_mean_size": 10.2, "mean_absolute_difference_in_changes_between_members_as_percent_of_their_mean_size": 12.9}, "CCSD(T) on a cluster against r²SCAN+rVV10": {"on_each_member's_sign": {"agree": 3, "disagree": 0}, "on_each_pair's_order": {"agree": 3, "disagree": 0}, "mean_difference": 0.35, "mean_absolute_difference_as_percent_of_the_mean_size": 25.6, "mean_absolute_difference_in_changes_between_members_as_percent_of_their_mean_size": 31.5}, "RPBE against r²SCAN+rVV10": {"on_each_member's_sign": {"agree": 3, "disagree": 0}, "on_each_pair's_order": {"agree": 3, "disagree": 0}, "mean_difference": 0.21, "mean_absolute_difference_as_percent_of_the_mean_size": 15.4, "mean_absolute_difference_in_changes_between_members_as_percent_of_their_mean_size": 29.0}, "ωB97M-V on a cluster against r²SCAN+rVV10": {"on_each_member's_sign": {"agree": 3, "disagree": 0}, "on_each_pair's_order": {"agree": 3, "disagree": 0}, "mean_difference": 0.377, "mean_absolute_difference_as_percent_of_the_mean_size": 27.6, "mean_absolute_difference_in_changes_between_members_as_percent_of_their_mean_size": 51.6}}}, {"quantity": "the largest rise on the whole way from the reactants to the products, any desorption included, in eV", "methods_and_checks": ["Plane-wave PAW DFT on slabs in VASP 6.6.1, with no zero-point terms. A learned potential proposed the structures, r²SCAN+rVV10 converged them, and any other method is a single point on those. Where 17 saddles from the same search were set against experiments, mostly for small molecules on silicon and metals, r²SCAN+rVV10's energy from the gas was off by 0.38 eV on average (70% of their mean size), and too low in 16. Against seven measured activation energies of eliminations from silanes, halodisilanes and germanes in the gas, r²SCAN+rVV10 with zero-point terms was off by 0.18 eV on average (8%), and missed our mark on the changes between like reactions (0.28 eV off, or about 100% of their mean size). On those molecules ωB97M-V (7%) and CCSD(T) (5%) met our marks. The highest step of one atom's removal didn't predict the measured activation energies of eight whole etches of Si and SiO₂, and missed our mark. Three of those, all by halogens or their atoms, had a stage for which no path to a stable product was found, and the other five were off by 0.8 eV on average (about 80%). These checks, and any counts of repeated searches, are from calculations in our DFT code, another code. The quickest 26 of 28 steps that were searched afresh in both codes had the same sort of outcome, though in one a search found only a part of the path. Their r²SCAN+rVV10 barriers and other energies differed by a mean 0.018 eV (under 2%), and by at most 0.05 eV but for two reaction energies (0.13 and 0.28 eV), whose searches probably found different products. The other 2 weren't compared. RPBE has no dispersion term, so can put a state that dispersion binds, as it does a large adsorbed molecule, far too high. The methods' agreement is therefore also counted without it. A value “on a cluster” is a hybrid's on the slab, corrected to the named method on a cluster that is cut from it, and so isn't independent of that hybrid's."], "members": [{"member": "Cl₂", "note": "Its own record lists a doubt. Its layer is crowded, and the value includes that strain or its relief.", "r²SCAN+rVV10": 2.02, "CCSD(T) on a cluster": 2.63, "HSE06-D3(BJ)": 2.38, "rev-vdW-DF2": 1.78, "RPBE": 2.32, "ωB97M-V on a cluster": 2.81}, {"member": "HCl", "note": "Its own record lists a doubt. Its layer is crowded, and the value includes that strain or its relief.", "r²SCAN+rVV10": 1.3, "CCSD(T) on a cluster": 1.52, "HSE06-D3(BJ)": 1.38, "rev-vdW-DF2": 1.2, "RPBE": 1.76, "ωB97M-V on a cluster": 1.49}, {"member": "HF", "note": "Its own record lists a doubt. Its layer is crowded, and the value includes that strain or its relief.", "r²SCAN+rVV10": 0.78, "CCSD(T) on a cluster": 1.0, "HSE06-D3(BJ)": 0.9, "rev-vdW-DF2": 0.7, "RPBE": 0.98, "ωB97M-V on a cluster": 0.93}], "agreement": {"margin": 0.03, "all methods but CCSD(T) on a cluster and RPBE and ωB97M-V on a cluster": {"on_each_member's_sign": {"agree": 3, "disagree": 0}, "on_each_pair's_order": {"agree": 3, "disagree": 0}}, "all methods": {"on_each_member's_sign": {"agree": 3, "disagree": 0}, "on_each_pair's_order": {"agree": 3, "disagree": 0}}, "HSE06-D3(BJ) against r²SCAN+rVV10": {"on_each_member's_sign": {"agree": 3, "disagree": 0}, "on_each_pair's_order": {"agree": 3, "disagree": 0}, "mean_difference": 0.187, "mean_absolute_difference_as_percent_of_the_mean_size": 13.7, "mean_absolute_difference_in_changes_between_members_as_percent_of_their_mean_size": 22.6}, "rev-vdW-DF2 against r²SCAN+rVV10": {"on_each_member's_sign": {"agree": 3, "disagree": 0}, "on_each_pair's_order": {"agree": 3, "disagree": 0}, "mean_difference": -0.14, "mean_absolute_difference_as_percent_of_the_mean_size": 10.2, "mean_absolute_difference_in_changes_between_members_as_percent_of_their_mean_size": 12.9}, "CCSD(T) on a cluster against r²SCAN+rVV10": {"on_each_member's_sign": {"agree": 3, "disagree": 0}, "on_each_pair's_order": {"agree": 3, "disagree": 0}, "mean_difference": 0.35, "mean_absolute_difference_as_percent_of_the_mean_size": 25.6, "mean_absolute_difference_in_changes_between_members_as_percent_of_their_mean_size": 31.5}, "RPBE against r²SCAN+rVV10": {"on_each_member's_sign": {"agree": 3, "disagree": 0}, "on_each_pair's_order": {"agree": 3, "disagree": 0}, "mean_difference": 0.32, "mean_absolute_difference_as_percent_of_the_mean_size": 23.4, "mean_absolute_difference_in_changes_between_members_as_percent_of_their_mean_size": 21.0}, "ωB97M-V on a cluster against r²SCAN+rVV10": {"on_each_member's_sign": {"agree": 3, "disagree": 0}, "on_each_pair's_order": {"agree": 3, "disagree": 0}, "mean_difference": 0.377, "mean_absolute_difference_as_percent_of_the_mean_size": 27.6, "mean_absolute_difference_in_changes_between_members_as_percent_of_their_mean_size": 51.6}}}, {"quantity": "the saddle's energy from the gas, in eV", "methods_and_checks": ["Plane-wave PAW DFT on slabs in VASP 6.6.1, with no zero-point terms. A learned potential proposed the structures, r²SCAN+rVV10 converged them, and any other method is a single point on those. Where 17 saddles from the same search were set against experiments, mostly for small molecules on silicon and metals, r²SCAN+rVV10's energy from the gas was off by 0.38 eV on average (70% of their mean size), and too low in 16. Against seven measured activation energies of eliminations from silanes, halodisilanes and germanes in the gas, r²SCAN+rVV10 with zero-point terms was off by 0.18 eV on average (8%), and missed our mark on the changes between like reactions (0.28 eV off, or about 100% of their mean size). On those molecules ωB97M-V (7%) and CCSD(T) (5%) met our marks. The highest step of one atom's removal didn't predict the measured activation energies of eight whole etches of Si and SiO₂, and missed our mark. Three of those, all by halogens or their atoms, had a stage for which no path to a stable product was found, and the other five were off by 0.8 eV on average (about 80%). These checks, and any counts of repeated searches, are from calculations in our DFT code, another code. The quickest 26 of 28 steps that were searched afresh in both codes had the same sort of outcome, though in one a search found only a part of the path. Their r²SCAN+rVV10 barriers and other energies differed by a mean 0.018 eV (under 2%), and by at most 0.05 eV but for two reaction energies (0.13 and 0.28 eV), whose searches probably found different products. The other 2 weren't compared. RPBE has no dispersion term, so can put a state that dispersion binds, as it does a large adsorbed molecule, far too high. The methods' agreement is therefore also counted without it. A value “on a cluster” is a hybrid's on the slab, corrected to the named method on a cluster that is cut from it, and so isn't independent of that hybrid's."], "members": [{"member": "Cl₂", "note": "Its own record lists a doubt. Its layer is crowded, and the value includes that strain or its relief.", "r²SCAN+rVV10": 1.8, "CCSD(T) on a cluster": 2.41, "HSE06-D3(BJ)": 2.14, "rev-vdW-DF2": 1.55, "RPBE": 2.32, "ωB97M-V on a cluster": 2.58}, {"member": "HCl", "note": "Its own record lists a doubt. Its layer is crowded, and the value includes that strain or its relief.", "r²SCAN+rVV10": 1.13, "CCSD(T) on a cluster": 1.35, "HSE06-D3(BJ)": 1.2, "rev-vdW-DF2": 1.04, "RPBE": 1.76, "ωB97M-V on a cluster": 1.32}, {"member": "HF", "note": "Its own record lists a doubt. Its layer is crowded, and the value includes that strain or its relief.", "r²SCAN+rVV10": 0.46, "CCSD(T) on a cluster": 0.82, "HSE06-D3(BJ)": 0.69, "rev-vdW-DF2": 0.45, "RPBE": 0.98, "ωB97M-V on a cluster": 0.72}], "agreement": {"margin": 0.03, "all methods but CCSD(T) on a cluster and RPBE and ωB97M-V on a cluster": {"on_each_member's_sign": {"agree": 3, "disagree": 0}, "on_each_pair's_order": {"agree": 3, "disagree": 0}}, "all methods": {"on_each_member's_sign": {"agree": 3, "disagree": 0}, "on_each_pair's_order": {"agree": 3, "disagree": 0}}, "HSE06-D3(BJ) against r²SCAN+rVV10": {"on_each_member's_sign": {"agree": 3, "disagree": 0}, "on_each_pair's_order": {"agree": 3, "disagree": 0}, "mean_difference": 0.213, "mean_absolute_difference_as_percent_of_the_mean_size": 18.9, "mean_absolute_difference_in_changes_between_members_as_percent_of_their_mean_size": 20.1}, "rev-vdW-DF2 against r²SCAN+rVV10": {"on_each_member's_sign": {"agree": 3, "disagree": 0}, "on_each_pair's_order": {"agree": 3, "disagree": 0}, "mean_difference": -0.117, "mean_absolute_difference_as_percent_of_the_mean_size": 10.3, "mean_absolute_difference_in_changes_between_members_as_percent_of_their_mean_size": 17.9}, "CCSD(T) on a cluster against r²SCAN+rVV10": {"on_each_member's_sign": {"agree": 3, "disagree": 0}, "on_each_pair's_order": {"agree": 3, "disagree": 0}, "mean_difference": 0.397, "mean_absolute_difference_as_percent_of_the_mean_size": 35.1, "mean_absolute_difference_in_changes_between_members_as_percent_of_their_mean_size": 29.1}, "RPBE against r²SCAN+rVV10": {"on_each_member's_sign": {"agree": 3, "disagree": 0}, "on_each_pair's_order": {"agree": 3, "disagree": 0}, "mean_difference": 0.557, "mean_absolute_difference_as_percent_of_the_mean_size": 49.3, "mean_absolute_difference_in_changes_between_members_as_percent_of_their_mean_size": 8.2}, "ωB97M-V on a cluster against r²SCAN+rVV10": {"on_each_member's_sign": {"agree": 3, "disagree": 0}, "on_each_pair's_order": {"agree": 3, "disagree": 0}, "mean_difference": 0.41, "mean_absolute_difference_as_percent_of_the_mean_size": 36.3, "mean_absolute_difference_in_changes_between_members_as_percent_of_their_mean_size": 44.0}}}, {"quantity": "the adsorption energy, in eV", "methods_and_checks": ["Plane-wave PAW DFT on slabs in VASP 6.6.1, with no zero-point terms. A learned potential proposed the structures, r²SCAN+rVV10 converged them, and any other method is a single point on those. Where 17 saddles from the same search were set against experiments, mostly for small molecules on silicon and metals, r²SCAN+rVV10's energy from the gas was off by 0.38 eV on average (70% of their mean size), and too low in 16. Against seven measured activation energies of eliminations from silanes, halodisilanes and germanes in the gas, r²SCAN+rVV10 with zero-point terms was off by 0.18 eV on average (8%), and missed our mark on the changes between like reactions (0.28 eV off, or about 100% of their mean size). On those molecules ωB97M-V (7%) and CCSD(T) (5%) met our marks. The highest step of one atom's removal didn't predict the measured activation energies of eight whole etches of Si and SiO₂, and missed our mark. Three of those, all by halogens or their atoms, had a stage for which no path to a stable product was found, and the other five were off by 0.8 eV on average (about 80%). These checks, and any counts of repeated searches, are from calculations in our DFT code, another code. The quickest 26 of 28 steps that were searched afresh in both codes had the same sort of outcome, though in one a search found only a part of the path. Their r²SCAN+rVV10 barriers and other energies differed by a mean 0.018 eV (under 2%), and by at most 0.05 eV but for two reaction energies (0.13 and 0.28 eV), whose searches probably found different products. The other 2 weren't compared. RPBE has no dispersion term, so can put a state that dispersion binds, as it does a large adsorbed molecule, far too high. The methods' agreement is therefore also counted without it. A value “on a cluster” is a hybrid's on the slab, corrected to the named method on a cluster that is cut from it, and so isn't independent of that hybrid's."], "members": [{"member": "Cl₂", "note": "Its own record lists a doubt. Its layer is crowded, and the value includes that strain or its relief.", "r²SCAN+rVV10": -0.23, "CCSD(T) on a cluster": -0.23, "HSE06-D3(BJ)": -0.24, "rev-vdW-DF2": -0.22, "RPBE": 0.11, "ωB97M-V on a cluster": -0.23}, {"member": "HCl", "note": "Its own record lists a doubt. Its layer is crowded, and the value includes that strain or its relief.", "r²SCAN+rVV10": -0.16, "CCSD(T) on a cluster": -0.16, "HSE06-D3(BJ)": -0.19, "rev-vdW-DF2": -0.16, "RPBE": 0.06, "ωB97M-V on a cluster": -0.17}, {"member": "HF", "note": "Its own record lists a doubt. Its layer is crowded, and the value includes that strain or its relief.", "r²SCAN+rVV10": -0.32, "CCSD(T) on a cluster": -0.18, "HSE06-D3(BJ)": -0.21, "rev-vdW-DF2": -0.24, "RPBE": 0.15, "ωB97M-V on a cluster": -0.21}], "agreement": {"margin": 0.03, "all methods but CCSD(T) on a cluster and RPBE and ωB97M-V on a cluster": {"on_each_member's_sign": {"agree": 3, "disagree": 0}, "on_each_pair's_order": {"agree": 1, "disagree": 0, "too_close_to_tell": 2}}, "all methods": {"on_each_member's_sign": {"agree": 0, "disagree": 3}, "on_each_pair's_order": {"agree": 0, "disagree": 3}}, "HSE06-D3(BJ) against r²SCAN+rVV10": {"on_each_member's_sign": {"agree": 3, "disagree": 0}, "on_each_pair's_order": {"agree": 1, "disagree": 0, "too_close_to_tell": 2}, "mean_difference": 0.0233, "mean_absolute_difference_as_percent_of_the_mean_size": 21.1, "mean_absolute_difference_in_changes_between_members_as_percent_of_their_mean_size": 87.5}, "rev-vdW-DF2 against r²SCAN+rVV10": {"on_each_member's_sign": {"agree": 3, "disagree": 0}, "on_each_pair's_order": {"agree": 2, "disagree": 0, "too_close_to_tell": 1}, "mean_difference": 0.03, "mean_absolute_difference_as_percent_of_the_mean_size": 12.7, "mean_absolute_difference_in_changes_between_members_as_percent_of_their_mean_size": 50.0}, "CCSD(T) on a cluster against r²SCAN+rVV10": {"on_each_member's_sign": {"agree": 3, "disagree": 0}, "on_each_pair's_order": {"agree": 1, "disagree": 1, "too_close_to_tell": 1}, "mean_difference": 0.0467, "mean_absolute_difference_as_percent_of_the_mean_size": 19.7, "mean_absolute_difference_in_changes_between_members_as_percent_of_their_mean_size": 87.5}, "RPBE against r²SCAN+rVV10": {"on_each_member's_sign": {"agree": 0, "disagree": 3}, "on_each_pair's_order": {"agree": 0, "disagree": 3}, "mean_difference": 0.343, "mean_absolute_difference_as_percent_of_the_mean_size": 145.1, "mean_absolute_difference_in_changes_between_members_as_percent_of_their_mean_size": 156.2}, "ωB97M-V on a cluster against r²SCAN+rVV10": {"on_each_member's_sign": {"agree": 3, "disagree": 0}, "on_each_pair's_order": {"agree": 2, "disagree": 0, "too_close_to_tell": 1}, "mean_difference": 0.0333, "mean_absolute_difference_as_percent_of_the_mean_size": 16.9, "mean_absolute_difference_in_changes_between_members_as_percent_of_their_mean_size": 75.0}}}, {"quantity": "the reaction energy, in eV", "methods_and_checks": ["Plane-wave PAW DFT on slabs in VASP 6.6.1, with no zero-point terms. A learned potential proposed the structures, r²SCAN+rVV10 converged them, and any other method is a single point on those. Where 17 saddles from the same search were set against experiments, mostly for small molecules on silicon and metals, r²SCAN+rVV10's energy from the gas was off by 0.38 eV on average (70% of their mean size), and too low in 16. Against seven measured activation energies of eliminations from silanes, halodisilanes and germanes in the gas, r²SCAN+rVV10 with zero-point terms was off by 0.18 eV on average (8%), and missed our mark on the changes between like reactions (0.28 eV off, or about 100% of their mean size). On those molecules ωB97M-V (7%) and CCSD(T) (5%) met our marks. The highest step of one atom's removal didn't predict the measured activation energies of eight whole etches of Si and SiO₂, and missed our mark. Three of those, all by halogens or their atoms, had a stage for which no path to a stable product was found, and the other five were off by 0.8 eV on average (about 80%). These checks, and any counts of repeated searches, are from calculations in our DFT code, another code. The quickest 26 of 28 steps that were searched afresh in both codes had the same sort of outcome, though in one a search found only a part of the path. Their r²SCAN+rVV10 barriers and other energies differed by a mean 0.018 eV (under 2%), and by at most 0.05 eV but for two reaction energies (0.13 and 0.28 eV), whose searches probably found different products. The other 2 weren't compared. RPBE has no dispersion term, so can put a state that dispersion binds, as it does a large adsorbed molecule, far too high. The methods' agreement is therefore also counted without it. A value “on a cluster” is a hybrid's on the slab, corrected to the named method on a cluster that is cut from it, and so isn't independent of that hybrid's."], "members": [{"member": "Cl₂", "note": "Its own record lists a doubt. Its layer is crowded, and the value includes that strain or its relief.", "r²SCAN+rVV10": -0.83, "CCSD(T) on a cluster": -0.63, "HSE06-D3(BJ)": -0.64, "rev-vdW-DF2": -0.74, "RPBE": -1.35, "ωB97M-V on a cluster": -0.64}, {"member": "HCl", "note": "Its own record lists a doubt. Its layer is crowded, and the value includes that strain or its relief.", "r²SCAN+rVV10": -1.07, "CCSD(T) on a cluster": -0.87, "HSE06-D3(BJ)": -0.91, "rev-vdW-DF2": -0.97, "RPBE": -1.97, "ωB97M-V on a cluster": -0.89}, {"member": "HF", "note": "Its own record lists a doubt. Its layer is crowded, and the value includes that strain or its relief.", "r²SCAN+rVV10": -1.61, "CCSD(T) on a cluster": -1.41, "HSE06-D3(BJ)": -1.34, "rev-vdW-DF2": -1.43, "RPBE": -2.44, "ωB97M-V on a cluster": -1.42}], "agreement": {"margin": 0.03, "all methods but CCSD(T) on a cluster and RPBE and ωB97M-V on a cluster": {"on_each_member's_sign": {"agree": 3, "disagree": 0}, "on_each_pair's_order": {"agree": 3, "disagree": 0}}, "all methods": {"on_each_member's_sign": {"agree": 3, "disagree": 0}, "on_each_pair's_order": {"agree": 3, "disagree": 0}}, "HSE06-D3(BJ) against r²SCAN+rVV10": {"on_each_member's_sign": {"agree": 3, "disagree": 0}, "on_each_pair's_order": {"agree": 3, "disagree": 0}, "mean_difference": 0.207, "mean_absolute_difference_as_percent_of_the_mean_size": 17.7, "mean_absolute_difference_in_changes_between_members_as_percent_of_their_mean_size": 14.1}, "rev-vdW-DF2 against r²SCAN+rVV10": {"on_each_member's_sign": {"agree": 3, "disagree": 0}, "on_each_pair's_order": {"agree": 3, "disagree": 0}, "mean_difference": 0.123, "mean_absolute_difference_as_percent_of_the_mean_size": 10.5, "mean_absolute_difference_in_changes_between_members_as_percent_of_their_mean_size": 11.5}, "CCSD(T) on a cluster against r²SCAN+rVV10": {"on_each_member's_sign": {"agree": 3, "disagree": 0}, "on_each_pair's_order": {"agree": 3, "disagree": 0}, "mean_difference": 0.2, "mean_absolute_difference_as_percent_of_the_mean_size": 17.1, "mean_absolute_difference_in_changes_between_members_as_percent_of_their_mean_size": 0.0}, "RPBE against r²SCAN+rVV10": {"on_each_member's_sign": {"agree": 3, "disagree": 0}, "on_each_pair's_order": {"agree": 3, "disagree": 0}, "mean_difference": -0.75, "mean_absolute_difference_as_percent_of_the_mean_size": 64.1, "mean_absolute_difference_in_changes_between_members_as_percent_of_their_mean_size": 48.7}, "ωB97M-V on a cluster against r²SCAN+rVV10": {"on_each_member's_sign": {"agree": 3, "disagree": 0}, "on_each_pair's_order": {"agree": 3, "disagree": 0}, "mean_difference": 0.187, "mean_absolute_difference_as_percent_of_the_mean_size": 16.0, "mean_absolute_difference_in_changes_between_members_as_percent_of_their_mean_size": 1.3}}}]}